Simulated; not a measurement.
{"guest": "Pt", "face": "RhAl(110)", "about": "Pt in place of Rh, from the face inwards. That bears on whether it gathers at the face of a growing film of RhAl, or is buried in it. The face was cut from the crystal with a = 2.99 Å, with Al and Rh outermost.", "method": "Plane-wave PAW DFT in VASP 6.6.1, with its usual datasets at 450 eV. rev-vdW-DF2 made the structures, from the proposals of the learned potential PET-MAD. RPBE, BEEF-vdW and r²SCAN+rVV10 are single points on those, with all lengths scaled to each one's own lattice. The face is an ideal one, in a small cell with no other defect, and energies are electronic unless they say otherwise. The slab is Al36Rh36, 10.7 Å thick with its lowest 24 atoms held, in a cell of 0.76 nm² by 24.1 Å. Its k-mesh is 3×3 for structures and 4×4 shifted for energies, which are extrapolated from a Gaussian smearing of 0.2 eV, and have a dipole correction. The slab's runs have no spin, and each state was tested for a magnet from one start in rev-vdW-DF2. Against rev-vdW-DF2's, lengths are +1.1% in RPBE, +0.7% in BEEF-vdW, -0.5% in r²SCAN+rVV10. The guest is counted from solid Pt, and the atom that it replaces from solid Rh, which needn't be in equilibrium with this compound.", "search": "One Rh atom was replaced in each of 3 of its planes. At each site, PET-MAD relaxed 32 starts up to 1.5 Å off the site, and DFT the lowest one or two that stayed within 2.4 Å of it and left the other atoms on theirs. Any structure in which whole planes of the film had slid was set aside, even if lower, since these values are for the unfaulted film. The guest may be lower between the atoms, on top of the face, or where a neighbour has filled the site, none of which is sought here, and nor is any barrier.", "known_errors": ["Our check against measurements, mostly quoted ones, had only lone atoms in pure metals, with no halogen and only two on a lattice site. It added the interstitials' zero-point energies. For the deepest H's energy against the enthalpy of solution in the bulk, in 14 cases (H), rev-vdW-DF2 was off by a mean 0.11 eV (24% of their mean size), and by 21% in the changes between them, which met our mark. The first figure is 42% in RPBE, 52% in BEEF-vdW and 23% in r²SCAN+rVV10. For the face's state against the deepest, beside the enthalpy of segregation, in 15 cases (C, S, Si and H), rev-vdW-DF2 was off by a mean 0.29 eV (23% of their mean size), and by 56% in the changes between them, which missed our mark. The first figure is 25% in RPBE, 25% in BEEF-vdW and 30% in r²SCAN+rVV10. Those on a lattice site were off by 0.70 eV (50%) and 0.75 eV (79%), against measurements that we had marked beforehand as weak.", "In random samples, the differences between a case's states and tops moved by a mean 0.01 eV (1% of their mean size) and at most 0.10 eV, in 174 cases, with two more k-points each way in rev-vdW-DF2. Lone atoms' formation energies then moved by a mean 0.01 eV (1% of their mean size) and at most 0.14 eV, in 171 cases. The Bader charges' grid wasn't tested.", "Our DFT code, a second code with its own datasets, differed on the energies between states and tops by a mean 0.02 eV (1% of their mean size) and at most 0.14 eV, in 122 cases, and in r²SCAN+rVV10 by a mean 0.02 eV (1% of their mean size) and at most 0.15 eV, in 122 cases. It didn't repeat the formation energies.", "On lattice sites, a larger slab moved those differences in rev-vdW-DF2 by a mean 0.11 eV (13% of their mean size) and at most 0.53 eV, in 18 cases, and the formation energies by a mean 0.09 eV (5% of their mean size) and at most 0.59 eV, in 20 cases.", "Between the atoms, a larger slab moved those differences in rev-vdW-DF2 by a mean 0.08 eV (4% of their mean size) and at most 0.37 eV, in 9 cases, and the formation energies by a mean 0.05 eV (4% of their mean size) and at most 0.20 eV, in 9 cases.", "With three times the starts, on the same potential, 1 of 119 states and 1 of 15 tops were new or over 0.05 eV lower."], "sites": [{"site_under_the_outermost_atoms_Å": 0.2, "the_guest_lies": "in the site", "formation_energy_eV": {"rev-vdW-DF2": -0.46, "RPBE": -0.44, "BEEF-vdW": -0.37, "r²SCAN+rVV10": -0.51, "range": "0.14 eV, 31% of their mean size", "signs": "agree"}, "energy_over_that_at_4.3_Å_eV": {"rev-vdW-DF2": -0.74, "RPBE": -0.72, "BEEF-vdW": -0.73, "r²SCAN+rVV10": -0.82, "range": "0.10 eV, 13% of their mean size", "signs": "agree"}, "in_rev-vdW-DF2": {"move_off_the_site_Å": 0.05, "height_over_the_clean_face's_outermost_atoms_Å": -0.14, "nearest_neighbours_Å": {"Al": [2.54, 2.54, 2.61, 2.61, 2.61, 2.61], "Rh": [2.97, 2.97, 2.99, 2.99]}, "bader_charge_e": -2.12, "largest_move_of_a_film_atom_Å": 0.04, "it_and_its_neighbours_Å": "Pt 0.00 0.00 -0.14; Al 0.50 -1.42 -2.19; Al -0.50 1.42 -2.19; Al -1.52 -2.12 0.03; Al 1.52 2.12 0.03; Al -2.51 0.70 0.03; Al 2.51 -0.70 0.03; Rh 0.99 -2.80 -0.18; Rh -0.99 2.80 -0.18; Rh -1.99 -0.70 -2.26; Rh 1.99 0.71 -2.26"}}, {"site_under_the_outermost_atoms_Å": 2.3, "the_guest_lies": "in the site", "formation_energy_eV": {"rev-vdW-DF2": 0.07, "RPBE": 0.1, "BEEF-vdW": 0.17, "r²SCAN+rVV10": 0.1, "range": "0.10 eV, 91% of their mean size", "signs": "agree"}, "energy_over_that_at_4.3_Å_eV": {"rev-vdW-DF2": -0.21, "RPBE": -0.18, "BEEF-vdW": -0.19, "r²SCAN+rVV10": -0.21, "range": "0.03 eV, 15% of their mean size", "signs": "agree"}, "in_rev-vdW-DF2": {"move_off_the_site_Å": 0.01, "height_over_the_clean_face's_outermost_atoms_Å": -2.25, "nearest_neighbours_Å": {"Al": [2.58, 2.58, 2.62, 2.62, 2.62, 2.62, 2.78, 2.78], "Rh": [2.94, 2.94, 2.96, 2.96, 2.98, 2.98]}, "bader_charge_e": -1.97, "largest_move_of_a_film_atom_Å": 0.09, "it_and_its_neighbours_Å": "Pt 0.00 0.00 -2.25; Al 0.51 -1.43 -4.34; Al -0.51 1.43 -4.34; Al -1.51 -2.14 -2.17; Al 1.51 2.14 -2.17; Al -2.52 0.72 -2.17; Al 2.52 -0.72 -2.17; Al -0.50 1.43 0.09; Al 0.50 -1.43 0.09; Rh -1.98 -0.70 -0.19; Rh 1.98 0.70 -0.19; Rh -1.98 -0.70 -4.32; Rh 1.98 0.70 -4.32; Rh 0.99 -2.81 -2.25; Rh -0.99 2.81 -2.25"}}, {"site_under_the_outermost_atoms_Å": 4.3, "the_guest_lies": "in the site", "formation_energy_eV": {"rev-vdW-DF2": 0.28, "RPBE": 0.29, "BEEF-vdW": 0.36, "r²SCAN+rVV10": 0.31, "range": "0.08 eV, 26% of their mean size", "signs": "agree"}, "in_rev-vdW-DF2": {"move_off_the_site_Å": 0.01, "height_over_the_clean_face's_outermost_atoms_Å": -4.32, "nearest_neighbours_Å": {"Al": [2.62, 2.62, 2.62, 2.62, 2.62, 2.62, 2.66, 2.66], "Rh": [2.95, 2.95, 2.97, 2.97, 2.98, 2.98]}, "bader_charge_e": -2.11, "largest_move_of_a_film_atom_Å": 0.06, "it_and_its_neighbours_Å": "Pt 0.00 0.00 -4.32; Al -1.51 -2.14 -4.30; Al 1.51 2.14 -4.30; Al 0.51 -1.43 -6.46; Al -0.51 1.43 -6.46; Al 2.52 -0.72 -4.30; Al -2.52 0.72 -4.30; Al 0.51 -1.43 -2.13; Al -0.51 1.43 -2.13; Rh -1.98 -0.70 -2.26; Rh 1.98 0.70 -2.26; Rh -1.98 -0.70 -6.42; Rh 1.98 0.70 -6.42; Rh 0.99 -2.81 -4.33; Rh -0.99 2.81 -4.33"}}], "run_times": ["rev-vdW-DF2 single points on a crystal at several volumes in VASP, 3 runs (1 to 2 atoms): 353 to 419 s each on 16 vCPUs (AMD EPYC, Intel Xeon).", "RPBE single points on a crystal at several volumes in VASP, 3 runs (1 to 2 atoms): 21 to 28 s each on 16 vCPUs (AMD EPYC, Intel Xeon).", "BEEF-vdW single points on a crystal at several volumes in VASP, 3 runs (1 to 2 atoms): 242 to 467 s each on 16 vCPUs (AMD EPYC, Intel Xeon).", "r²SCAN+rVV10 single points on a crystal at several volumes in VASP, 3 runs (1 to 2 atoms): 82 to 132 s each on 16 vCPUs (AMD EPYC).", "a search with the learned potential PET-MAD, 4 runs (72 atoms): 47 to 50 s each on 16 vCPUs (AMD EPYC).", "rev-vdW-DF2 relaxation of a slab in VASP, with the learned potential PET-MAD choosing the steps, 5 runs (72 atoms): 859 to 1,335 s each on 16 vCPUs (AMD EPYC, Intel Xeon).", "rev-vdW-DF2 single point on a slab in VASP, with Bader's charges by critic2, 4 runs (72 atoms): 408 to 700 s each on 16 vCPUs (AMD EPYC).", "RPBE, BEEF-vdW and r²SCAN+rVV10 single points on a slab in VASP, 4 runs (72 atoms): 2,419 to 5,050 s each on 16 vCPUs (AMD EPYC, Intel Xeon).", "rev-vdW-DF2 test for spin in VASP, 4 runs (72 atoms): 4,409 to 9,857 s each on 16 vCPUs (AMD EPYC, Intel Xeon)."]}